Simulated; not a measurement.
{"formula": "NbNi2B2", "space_group": "I4/mmm", "property": "electric field gradients and quadrupole couplings", "method": {"name": "r²SCAN", "program": "our DFT code", "known_error": "In our tests on 74 crystals, none a known magnet or with a U, 83 quadrupole couplings lay typically 10% from the measured ones, but small ones can be far off, and in four salts with nearly degenerate d orbitals Fe's Mössbauer splittings were mostly 1.6 to 3 times too large."}, "notes": ["The gradients are for atoms at rest. Vzz is the tensor's principal value of largest size. A coupling is the size of eQVzz/h, for the isotope's tabulated quadrupole moment Q (Stone, IAEA, INDC(NDS)-0833, 2021).", "The gradient at Ni is less sure than the known error says. In our repeats of gradients over 0.3 × 10²¹ V/m² that passed our other checks, our DFT code's and VASP's sizes differed by over a quarter at 17 of 48 sites of Ni and 12 of 44 of Ir, against 4% of all others.", "The gradients are those of the magnetic state, whose order, uneven filling of the orbitals or slight distortion can give a site a gradient or an asymmetry that the structure's symmetry forbids. Where it makes a site's atoms differ, the largest is given. An NQR line leaves out the hyperfine field of that order, which would split it."], "caution": "Some of these results are doubtful; see the notes after them.", "structure": {"cell": {"a": 3.326, "c": 8.725}, "sites": [["Nb", "2a", 0, 0, 0], ["Ni", "4d", 0, 0.5, 0.25], ["B", "4e", 0, 0, 0.3983]], "relaxed_in": "r²SCAN", "starting_structure": "a calculated one from the Alexandria database"}, "values": {"sites": {"Nb": {"Vzz_1e21_V_per_m2": -1.82, "asymmetry": 0.06, "isotope": "93Nb", "quadrupole_coupling_size_MHz": 14.1, "highest_NQR_line_MHz": 2.35}, "Ni": {"Vzz_1e21_V_per_m2": 1.33, "asymmetry": 0.45, "isotope": "61Ni", "quadrupole_coupling_size_MHz": 5.2, "highest_NQR_line_MHz": 2.69}, "B": {"Vzz_1e21_V_per_m2": -0.16, "asymmetry": 0.09, "Vzz_axis": "along c (towards a neighbouring B)", "isotope": "11B", "quadrupole_coupling_size_MHz": 0.156, "highest_NQR_line_MHz": 0.078}}}, "ground_state": {"method": "r²SCAN", "program": "our DFT code", "energy_above_hull_meV_per_atom": 13, "magnetic_order": "antiferromagnetic", "kind_of_order_is_decided_in_this_method": false}, "notes_on_the_results": {"notes": ["By Löwdin's projections, B's p orbital along the axis of Vzz holds 0.93 electrons, and the two across it 0.95 each on average. These counts move charge from anions to cations, so they compare only between sites with like neighbours, and to about 0.03 electron. In our tests an imbalance of under 0.2 electron followed the gradient poorly.", "At Nb and Ni, a coarser mesh of k-points may change the gradient by up to a quarter, or by 0.04 × 10²¹ V/m² where it is small.", "The remaining notes are on the crystal's structure and ground state.", "The magnetic order is undecided, since the lowest states are too close to rank with confidence. DFT often gives a metal weak moments that the real one lacks, so this one's may not be real."]}, "run_times": {"this_property": ["Our DFT code, r²SCAN single point with electric field gradients, 2 runs (10 atoms, spin-polarised): 28 s (1,890 k-points) and 51 s (4,320 k-points) on 16 vCPUs (AMD EPYC).", "Our DFT code, r²SCAN single point (10 atoms, 972 k-points, spin-polarised): 22 s on 16 vCPUs (AMD EPYC).", "Together these used 27 vCPU-minutes."]}}